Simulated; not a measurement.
{"formula": "GdAl22O34", "space_group": "P-1", "property": "band gap and magnetic moments under pressure", "method": {"name": "r²SCAN, from cells of slightly less and more volume with the shape and atoms relaxed, at 0 K", "program": "dft", "known_error": "In our tests of r²SCAN on nine mostly stiff crystals without moments, the gap's dE/d ln V was on average 1.0 eV from the measured one and its dE/dP 7 meV per GPa, though a soft crystal's error per GPa can be many times that, and those tests say nothing of a magnet's slopes."}, "notes": ["The remaining notes are on the crystal's structure and ground state.", "r²SCAN can choose the wrong magnetic order, or give one to a crystal that really has none."], "caution": "The crystal's structure or ground state is in some doubt; see the notes after the results.", "structure": {"cell": {"a": 5.592, "b": 9.711, "c": 11.664, "alpha": 97.9, "beta": 103.56, "gamma": 90.2}, "sites": [["Gd", "1a", 0, 0, 0], ["Al", "1b", 0, 0, 0.5], ["Al", "1h", 0.5, 0.5, 0.5], ["Al", "2i", 0.0243, 0.674, 0.5489], ["Al", "2i", 0.104, 0.2034, 0.718], ["Al", "2i", 0.1444, 0.5485, 0.2837], ["Al", "2i", 0.1543, 0.0509, 0.2946], ["Al", "2i", 0.1704, 0.7231, 0.8505], ["Al", "2i", 0.3298, 0.775, 0.1472], ["Al", "2i", 0.3533, 0.4511, 0.7168], ["Al", "2i", 0.3553, 0.9511, 0.7165], ["Al", "2i", 0.3966, 0.2979, 0.2855], ["Al", "2i", 0.4757, 0.8241, 0.4472], ["O", "2i", 0.0444, 0.8597, 0.5983], ["O", "2i", 0.055, 0.3508, 0.6126], ["O", "2i", 0.1116, 0.7027, 0.2106], ["O", "2i", 0.1121, 0.1963, 0.2076], ["O", "2i", 0.1321, 0.0442, 0.7882], ["O", "2i", 0.1418, 0.5464, 0.7925], ["O", "2i", 0.1878, 0.907, 0.4002], ["O", "2i", 0.2112, 0.7873, 0.9991], ["O", "2i", 0.2156, 0.4037, 0.3992], ["O", "2i", 0.2845, 0.0939, 0.604], ["O", "2i", 0.312, 0.5943, 0.5985], ["O", "2i", 0.3522, 0.9566, 0.2066], ["O", "2i", 0.3621, 0.4527, 0.2158], ["O", "2i", 0.3898, 0.2979, 0.794], ["O", "2i", 0.3891, 0.7967, 0.7874], ["O", "2i", 0.4481, 0.1482, 0.3913], ["O", "2i", 0.4529, 0.6402, 0.3996]], "relaxed_in": "r²SCAN", "starting_structure": "a calculated one from the Materials Project"}, "values": {"gap_slope_with_pressure_meV_per_GPa": 14.5, "gap_slope_with_log_volume_eV": -2.35, "least_direct_gap_slope_with_log_volume_eV": null, "log_moment_slope_with_log_volume": 0.03, "hydrostatic_bulk_modulus_GPa": 162}, "ground_state": {"method": "r²SCAN", "program": "dft", "energy_above_hull_meV_per_atom": 62, "band_gap_eV": 0.31, "magnetic_order": "antiferromagnetic"}, "notes_on_the_results": {"notes": ["With 1% less and more volume (steps of 0.01 in ln V), and the shape and atoms relaxed, in the same magnetic order, the pressure changes by +1.65 and −1.59 GPa, which is a bulk modulus of 162 GPa. Each 1% of volume changes a by 0.28%, b by 0.24% and c by 0.50%, and the angles too.", "The r²SCAN gap changes by +24 meV when squeezed and by −23 meV when stretched, so dE/d ln V is −2.35 eV and dE/dP is 14.5 meV per GPa.", "The least direct gap is given no slope, since the cell folds the bands of a smaller one.", "The integral of the spin density's size, which is 0.14 μB per atom, changes by −0.03% when squeezed and by +0.02% when stretched, so d ln m/d ln V is 0.03.", "The remaining notes are on the crystal's structure and ground state.", "In r²SCAN, a gap as narrow as this crystal's is often half the real one, or less."]}, "run_times": {"this_property": ["r²SCAN relaxation in a fixed cell, 9 runs (114 atoms, 48 k-points, spin-polarised): from 5.3 min (2 steps) to 22 min (5 steps) on 16 vCPUs (AMD EPYC), summing to 1.7 h.", "r²SCAN single point with band energies, 3 runs (114 atoms, 48 k-points, bands at 35 k-points, spin-polarised): 4.0 to 6.7 min each on 16 vCPUs (AMD EPYC), summing to 17 min.", "Together these used 32 vCPU-hours."]}}